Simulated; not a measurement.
{"formula": "Zr6MnP2", "space_group": "P-62m", "property": "relaxed structure and formation energy", "method": {"name": "r²SCAN", "program": "dft", "known_error": "On magnetic metals in our tests, it missed measured formation enthalpies by 0.08 eV per atom and volumes by 2% on average. Its competing phases and elements may have used any of our builds. Put on one zero, their energies agreed within 0.13 meV per atom in nine of ten, but about one magnetic run in fifty ended in another state."}, "notes": ["A learned potential took the relaxation's first steps, and DFT finished it. No distortion of lower symmetry was looked for, except any that an order of spins or orbitals brings, so the crystal may be unstable against one.", "The hull is built from a list of measured and predicted phases of these elements, in the same method. Most of those were relaxed by a learned potential and then loosely by DFT, which in a few left the potential's cell as it was.", "In our tests the cohesive energies of 22 transition metals missed by 0.4 eV per atom on average, and a compound carries its elements' errors in proportion.", "The states at the Fermi level are averaged over about 0.1 eV.", "A label such as Zr1 counts that element's sites, in the structure's order.", "Our list of phases has no other structure of this formula, so none was compared.", "r²SCAN can give a metal moments that are too large, or that the real one lacks, and can choose the wrong order."], "values": {"formation_energy_eV_per_atom": -0.764, "energy_above_hull_meV_per_atom": 92, "cohesive_energy_eV_per_atom": 5.67, "band_gap_eV": 0.0, "states_at_fermi_level_per_eV_per_atom": 0.58, "unenhanced_sommerfeld_coefficient_mJ_per_K2_per_mol_of_atoms": 1.37, "density_g_per_cm3": 6.44, "volume_Å3_per_atom": 19.03, "magnetic_order": "antiferromagnetic", "kind_of_order_is_decided_in_this_method": true, "net_moment_μB_per_formula_unit": 0.0, "dimensions_of_bonding": 3, "is_polar": false, "nearest_neighbours_Å": {"Zr–Mn": 2.62, "Zr–P": 2.78}, "neighbours": {"Zr1": "4 P at 2.87 Å, 8 Zr (2 at 3.03, 4 at 3.25 and 2 at 3.69 Å) and 1 Mn at 3.06 Å", "Zr2": "2 Mn at 2.62 Å, 2 P at 2.78 Å and 10 Zr (8 at 3.03 to 3.25 and 2 at 3.69 Å)", "Mn": "9 Zr (6 at 2.62 and 3 at 3.06 Å)", "P": "9 Zr (3 at 2.78 and 6 at 2.87 Å)"}, "shortest_distances_of_other_pairs_Å": {"Mn–Mn": 3.69}, "lowest_mixture_of_other_formulas": [{"formula": "Zr3P", "space_group": "P4_2/n", "share_of_atoms": 0.711, "formation_energy_eV_per_atom": -0.944, "structure_is_from": "the Materials Project"}, {"formula": "ZrMn2", "space_group": "P6_3/mmc", "share_of_atoms": 0.167, "formation_energy_eV_per_atom": -0.171, "structure_is_from": "the Materials Project"}, {"formula": "Zr7P4", "space_group": "C2/m", "share_of_atoms": 0.122, "formation_energy_eV_per_atom": -1.286, "structure_is_from": "the Materials Project"}], "energy_above_that_mixture_meV_per_atom": 92}, "structure": {"cell": {"a": 7.323, "c": 3.688}, "sites": [["Zr", "3f", 0.418, 0, 0], ["Zr", "3g", 0.7467, 0, 0.5], ["Mn", "1a", 0, 0, 0], ["P", "2d", "1/3", "2/3", 0.5]], "relaxed_in": "r²SCAN", "before_relaxation": {"source": "a calculated one from the Open Quantum Materials Database", "space_group": "P-62m", "cell": {"a": 7.372, "c": 3.582}, "sites": [["Zr", "3f", 0.4182, 0, 0], ["Zr", "3g", 0.7489, 0, 0.5], ["Mn", "1a", 0, 0, 0], ["P", "2d", "1/3", "2/3", 0.5]]}}, "notes_on_the_results": {"notes": ["Through its 4 P, Zr1 shares edges with 8 Zr, and corners with 16 Zr (Zr–P–Zr 70 to 140°). Through its 2 P, Zr2 shares edges with 2 Zr, and corners with 12 Zr (Zr–P–Zr 70 to 140°). That count leaves out Mn.", "The formation energy is relative to ω-Zr (lower in r²SCAN than its usual form), antiferromagnetic δ-Mn (lower in r²SCAN than its usual form) and black P (measured enthalpies usually start from red P or else from white P, which lies higher).", "The relaxed crystal is itself among the listed phases, one built by analogy with a form of Zr₆MnBi₂."]}, "run_times": {"relaxation_and_ground_state": ["The learned potential PET-OMat, first guess at the structure, which DFT may not use (9 atoms): 7 s on 4 vCPUs (AMD EPYC).", "r²SCAN single point, 10 runs (9 atoms): from 12 s (297 k-points, light settings) to 34 s (637 k-points, spin-polarised) on 4 vCPUs (Intel Xeon), summing to 4.0 min.", "r²SCAN single point, 10 runs (spin-polarised): from 12 s (18 atoms, 162 k-points, light settings) to 97 s (36 atoms, 144 k-points, light settings) on 16 vCPUs, summing to 5.2 min.", "r²SCAN relaxation, 2 runs (spin-polarised): 17 s (9 atoms, 275 k-points, 6 steps) and 25 s (18 atoms, 112 k-points, 4 steps) on 16 vCPUs (AMD EPYC).", "r²SCAN single point with band energies (18 atoms, 264 k-points, bands at 147 k-points, spin-polarised): 72 s on 16 vCPUs (AMD EPYC).", "Together these used 2.2 vCPU-hours."]}}